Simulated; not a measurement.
{"formula": "Rb2Cu3NpF12", "space_group": "C2", "property": "magnetic ground state among collinear orders", "method": {"name": "r²SCAN+U+rVV10 (U = 3 eV on Cu)", "program": "dft", "known_error": "It can choose the wrong order, or give one to a crystal that really has none, and on three antiferromagnets of divalent Cu in our tests, r²SCAN with a U made the strongest coupling 1.3 to 1.9 times the measured one."}, "notes": ["The moments are spins alone, and a site's is that within a sphere whose radius is about 0.4 of its atom's shortest bond.", "A label such as Cu1 counts that element's sites, in the structure's order.", "The values with spin–orbit coupling rest on a further run, with no atom moved and the spins started along c. All the others leave it out. A small change in an actinide's spin doesn't show that the coupling matters little.", "A partly filled 5f shell has several states in r²SCAN, and a calculation can end in one that is up to 0.1 eV per atom above the lowest, with another gap and another ranking of the magnetic orders. An order of the 5f electrons can distort a crystal far more here than it really does: in our tests it strained a cubic one by 3.5%.", "The moments on neptunium are the spins alone, without the orbital moment, which opposes the spin and is usually as large or larger. The real moments on neptunium, and their order, may be quite different, or they may vanish.", "The fillings of the 5f orbitals in these states weren't compared, so some of the difference between them may not be a coupling of the spins.", "r²SCAN puts the filled 5f levels of neptunium too high and the empty ones too low, so the real gap may be much wider than r²SCAN's, as it was by 1.5 to 2 eV in our tests of three dioxides.", "With spin–orbit coupling a gap in r²SCAN+U+rVV10 is usually too narrow, so it needn't be nearer the real one than the gap without."], "caution": "Some of these results are doubtful; see the notes after them.", "structure": {"cell": {"a": 12.266, "b": 7.12, "c": 7.573, "beta": 122.95}, "sites": [["Rb", "4c", 0.1088, 0, 0.3237], ["Cu", "2a", 0, 0.5291, 0], ["Cu", "4c", 0.2442, 0.2834, 0.9866], ["Np", "2b", 0, 0.5354, 0.5], ["F", "4c", 0.0728, 0.3394, 0.9171], ["F", "4c", 0.0966, 0.7255, 0.9828], ["F", "4c", 0.1146, 0.5691, 0.3575], ["F", "4c", 0.1247, 0.7805, 0.6602], ["F", "4c", 0.1355, 0.2967, 0.6293], ["F", "4c", 0.215, 0.0349, 0.0398]], "relaxed_in": "r²SCAN+U+rVV10 (U = 3 eV on Cu)", "starting_structure": "a calculated one from the Alexandria database"}, "values": {"magnetic_order": "antiferromagnetic", "kind_of_order_is_decided_in_this_method": false, "net_moment_μB_per_formula_unit": 0.0, "site_moments_μB": {"Cu1": [0.8, -0.8], "Cu2": [0.8, -0.8], "Np": [2.6, -2.6], "F1": [0.08, -0.08]}, "with_spin_orbit": {"sizes_of_spin_moments_μB": {"Cu": 0.8, "Np": 2.47}}, "without_it_on_the_same_k_points": {"sizes_of_spin_moments_μB": {"Cu": 0.8, "Np": 2.6}}, "list_of_orders": [{"order": "spins opposed in 2/3 of the Cu–Cu pairs at 3.55 Å, 2/3 of the Cu–Np pairs at 3.77 Å and 2/3 of the Cu–Cu pairs at 6.15 Å", "energy_meV_per_magnetic_atom": -15.8}, {"order": "spins opposed in 2/3 of the Cu–Cu pairs at 3.55 Å, 1/3 of the Cu–Np pairs at 3.77 Å and 2/3 of the Cu–Cu pairs at 6.15 Å", "energy_meV_per_magnetic_atom": -15.7}, {"order": "the ground state's order (spins opposed in 2/3 of the Cu–Cu pairs at 3.55 Å, 2/3 of the Cu–Np pairs at 3.77 Å and 1/3 of the Cu–Cu pairs at 6.15 Å)", "energy_meV_per_magnetic_atom": -15.4}, {"order": "parallel spins", "energy_meV_per_magnetic_atom": 0}, {"order": "Cu opposed to Np (spins opposed in none of the Cu–Cu pairs at 3.55 Å, all of the Cu–Np pairs at 3.77 Å and none of the Cu–Cu pairs at 6.15 Å)", "energy_meV_per_magnetic_atom": 41}]}, "ground_state": {"method": "r²SCAN+U+rVV10", "program": "dft", "energy_above_hull_meV_per_atom": 68}, "notes_on_the_results": {"notes": ["By their coarse meshes of k-points, the list's energies can be several meV off.", "The crystal's relaxation began in space group R-3m with 18 atoms in the primitive cell, and didn't keep that symmetry.", "The magnetic order is undecided, since the lowest states are too close to rank with confidence. One of them has a net moment of 4.0 μB per formula unit, and the values are for another. Spins are parallel out to 3.52 Å, and opposed in all of the Cu2–Cu2 pairs at 3.56 Å and in all of the Cu1–Cu2 pairs at 3.58 Å. The spins form (011) layers 1.2 Å apart, two up and two down. The pairs that F bridges at over 140° are Cu–F–Cu at 3.57 Å (140 to 143°), all opposed.", "This is the lowest state found from 15 collinear starts. The list's distances and energies, per Cu or Np atom, are from rougher runs with fewer k-points, on the structure relaxed from parallel spins. With the two compared states relaxed and with the full k-points, this state lies 23 meV per Cu or Np atom below parallel spins. The order that is lowest in the list ends 6.3 meV per Cu or Np atom above this one. The list leaves out further states, from −15.4 up.", "The electrons with a U may settle in several states, and this is the lowest that a search found in this cell.", "The ground state's band edges weren't searched for again with spin–orbit coupling, so its gap with that may be too wide."]}}